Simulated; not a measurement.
{"formula": "SnRuS", "space_group": "P2_1/c", "property": "surface energy and work function", "of": {"face": "(0 1 0)", "termination": "SnS, with Ru at 0.70 Å beneath it as cut"}, "method": {"name": "r²SCAN on a slab", "program": "dft", "known_error": "In our r²SCAN tests, work functions were 0.2 eV too low on average and up to 0.7 (37 faces of 16 crystals), and five elements' mean surface energies within 21% of measurement; compounds' are untested."}, "notes": ["The surface stress is rough: in our test on one face of a metal, it went from 0.8 to 1.9 N/m with the mesh and the thickness.", "The cut breaks 5.4 Ru–S (2.32 Å) and 5.4 Sn–Ru (2.70 Å) bonds per nm², besides 5.4 Sn–S (3.31 Å) and 5.4 Sn–Sn (3.46 Å) contacts, for the two new faces together.", "The slab is bare and stoichiometric. A learned potential (PET-OMat) chose its cut and starting positions, from which r²SCAN relaxed it. A reconstruction may have been missed, and no other thickness was tried.", "The values leave out spin–orbit coupling."], "structure": {"cell": {"a": 6.228, "b": 6.149, "c": 6.255, "beta": 108.86}, "sites": [["Sn", "4e", 0.1386, 0.13, 0.3757], ["Ru", "4e", 0.3081, 0.5206, 0.3128], ["S", "4e", 0.3549, 0.6396, 0.672]], "relaxed_in": "r²SCAN", "starting_structure": "a calculated one from the Alexandria database", "slab": {"atoms": 24, "thickness_A": 12.3, "surface_cell": {"a": 6.25, "b": 6.23, "gamma": 71.1}}}, "values": {"surface_energy_J_per_m2": 0.8, "work_function_eV": 4.55, "tensile_surface_stress_averaged_over_directions_N_per_m": -0.3, "outer_atoms_move_out_from_slab_middle_A": {"Sn": -0.35, "S": 0.08}}, "ground_state": {"method": "r²SCAN", "program": "dft", "energy_above_hull_meV_per_atom": 83, "magnetic_order": "none"}, "run_times": {"this_property": ["The learned potential PET-OMat, first guess at the structure, which DFT may not use (12 atoms): 12 s on 4 vCPUs (AMD EPYC).", "The learned potential PET-OMat, screening and relaxations of candidate slabs, 3 runs (at most 112 atoms): from 40 s (1 face) to 7.1 min (15 faces) on 16 vCPUs (AMD EPYC), summing to 9.0 min.", "r²SCAN relaxation in a fixed cell, 3 runs (cell with vacuum): from 47 s (24 atoms, 36 k-points, 5 steps) to 90 s (36 atoms, 25 k-points, 8 steps) on 16 vCPUs (Intel Xeon), summing to 3.2 min.", "r²SCAN single point, 6 runs: from 27 s (12 atoms, 952 k-points) to 1.9 min (36 atoms, 56 k-points, cell with vacuum) on 16 vCPUs, summing to 6.2 min.", "Together these used 4.9 vCPU-hours.", "These runs were for 3 cuts of its faces together."]}}